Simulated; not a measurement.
{"formula": "Ba2Sr2Fe4O11", "space_group": "Cmmm", "property": "band gap", "method": {"name": "HSE06, without phonons or spin–orbit coupling", "program": "dft", "known_error": "In our tests HSE06 left no gap in two magnets that are measured to have one of about 1 eV or more."}, "notes": ["The calculation keeps the crystal's symmetry, so it could miss a gap that needs orbitals or charges to order, or atoms to pair.", "The remaining notes are on the crystal's structure and ground state.", "r²SCAN+U can choose the wrong magnetic order, or give one to a crystal that really has none."], "caution": "The crystal's structure or ground state is in some doubt; see the notes after the results.", "structure": {"cell": {"a": 7.928, "b": 15.663, "c": 3.902}, "sites": [["Ba", "4e", 0.25, 0.25, 0], ["Sr", "4g", 0.2653, 0, 0], ["Fe", "4j", 0, 0.1295, 0.5], ["Fe", "4j", 0, 0.3776, 0.5], ["O", "2c", 0.5, 0, 0.5], ["O", "4i", 0, 0.1066, 0], ["O", "4i", 0, 0.3788, 0], ["O", "4j", 0, 0.2522, 0.5], ["O", "8q", 0.236, 0.1142, 0.5]], "relaxed_in": "r²SCAN+U (U = 2.5 eV on Fe)", "starting_structure": "a guess, made by putting other elements into another crystal's structure, and relaxing or resizing it with learned potentials"}, "values": {"band_gap_eV": 0.0, "sizes_of_the_largest_moments_within_atomic_spheres_μB": {"Fe": 3.78, "O": 0.15}}, "ground_state": {"method": "r²SCAN+U", "program": "dft", "energy_above_hull_meV_per_atom": 12, "band_gap_eV": 0.0, "magnetic_order": "antiferromagnetic"}, "notes_on_the_results": {"notes": ["The remaining notes are on the crystal's structure and ground state.", "The crystal comes out as a metal with its U, which suits insulators: a U favours moments, and an order of charges or orbitals that would open a gap can be missed."]}, "run_times": {"this_property": ["HSE06 single point with band energies, 2 runs (38 atoms, 32 k-points, bands at 8 k-points, spin-polarised): 76 to 84 s each on 32 vCPUs (AMD EPYC).", "PBEsol+U single point, 2 runs (38 atoms, 6 k-points, spin-polarised): 16 to 19 s each on 4 vCPUs (AMD EPYC).", "PBEsol+U search for the lowest filling of the orbitals (38 atoms, 6 k-points, spin-polarised, light settings): 16 s on 4 vCPUs (AMD EPYC).", "Together these used 89 vCPU-minutes."]}}